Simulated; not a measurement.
{"formula": "LaYC", "space_group": "Pmmn", "property": "electric field gradients and quadrupole couplings", "method": {"name": "r²SCAN+rVV10", "program": "dft", "known_error": "In our tests on 74 crystals, none a known magnet or with a U, 83 quadrupole couplings lay typically 10% from the measured ones, but small ones can be far off, and in four salts with nearly degenerate d orbitals Fe's Mössbauer splittings were mostly 1.6 to 3 times too large."}, "notes": ["The gradients are for atoms at rest. Vzz is the tensor's principal value of largest size. A coupling is the size of eQVzz/h, for the isotope's tabulated quadrupole moment Q (Stone, IAEA, INDC(NDS)-0833, 2021).", "The gradients are those of the magnetic state, whose order, uneven filling of the orbitals or slight distortion can give a site a gradient or an asymmetry that the structure's symmetry forbids. Where it makes a site's atoms differ, the largest is given. An NQR line leaves out the hyperfine field of that order, which would split it."], "caution": "Some of these results are doubtful; see the notes after them.", "values": {"sites": {"La": {"Vzz_1e21_V_per_m2": -12.4, "asymmetry": 0.59, "Vzz_axis": "along c", "isotope": "139La", "quadrupole_coupling_size_MHz": 61.9, "highest_NQR_line_MHz": 12.8}, "Y": {"Vzz_1e21_V_per_m2": -10.8, "asymmetry": 0.11}, "C": {"Vzz_1e21_V_per_m2": -0.68, "asymmetry": 0.94}}}, "structure": {"origin_choice": 2, "cell": {"a": 3.66, "b": 5.087, "c": 8.201}, "sites": [["La", "2a", 0.25, 0.25, 0.1687], ["Y", "2a", 0.25, 0.25, 0.5903], ["C", "2b", 0.25, 0.75, 0.6185]], "relaxed_in": "r²SCAN+rVV10", "starting_structure": "a calculated one from the Alexandria database"}, "ground_state": {"method": "r²SCAN+rVV10", "program": "dft", "energy_above_hull_meV_per_atom": 31, "magnetic_order": "ferromagnetic", "kind_of_order_is_decided_in_this_method": false}, "notes_on_the_results": {"notes": ["At Y and C, a coarser mesh of k-points may change the gradient by up to a quarter, or by 0.04 × 10²¹ V/m² where it is small.", "Where the asymmetry is near 1, Vzz's sign and axis say little.", "The remaining notes are on the crystal's structure and ground state.", "The magnetic order is undecided, since no order with opposed spins was tried. DFT often gives a metal weak moments that the real one lacks, so this one's may not be real."]}, "run_times": {"this_property": ["r²SCAN+rVV10 single point with electric field gradients, 2 runs (6 atoms, spin-polarised): 36 s (1,248 k-points) and 67 s (2,464 k-points) on 16 vCPUs (Intel Xeon)."]}}